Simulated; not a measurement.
{"formula": "Zr3RhIrIn3", "space_group": "P-6", "property": "orbital make-up of the electronic states", "method": {"name": "r²SCAN, with Löwdin's projections of the states", "program": "our DFT code", "known_error": "In our tests on 61 crystals, our DFT code and VASP agreed within 0.05 eV on a centre and 1 point on a share nine times in ten, but another choice of orbitals often changes a share by 10 to 60% of itself, and typically moves a centre by 0.1 eV, or by 0.3 for an early metal's d and 0.7 for a metal's p."}, "notes": ["Our DFT code projects the states on free atoms' orbitals, made orthogonal by Löwdin's method, and our own script averages over energy, so counts and shares are approximate.", "A shell's centre is the mean energy of the middle 80% of its filled states, over all its element's atoms, and its marks are the means around their 10% and 90% points. Its count includes its share of the bonds, so a formally empty shell has one too.", "Energies are from the Fermi level, and states are counted down to −12 eV, or −17 for Zr 4d, In 5s and In 5p. A shell may have gaps between its marks, so its centre is a mean and needn't be a level. Weight in a distant band can pull a mark far out, and the centre too.", "Densities of states are of both spins, and are converged to about 5%, except beside narrow peaks and in dips. Those at the Fermi level are averaged over about 0.1 eV, so beside a steep edge they take in its tail.", "The rest of the states lies in shells that aren't named, such as most elements' outer s, or in no orbital, as between the atoms. Most metals' empty p shells aren't projected on, so their neighbours' counts and shares take in part of that weight.", "These states are calculated without spin–orbit coupling, which would split In 5p and Ir 5d."], "structure": {"cell": {"a": 7.469, "c": 3.33}, "sites": [["Zr", "3j", 0.0911, 0.3353, 0], ["Rh", "1b", 0, 0, 0.5], ["Ir", "1d", "1/3", "2/3", 0.5], ["In", "3k", 0.4332, 0.3304, 0.5]], "relaxed_in": "r²SCAN", "starting_structure": "a calculated one from the Open Quantum Materials Database"}, "values": {"filled_shells": {"Zr 4d": {"electrons_per_atom": 3.0, "centre_eV": -2.54, "lower_mark_eV": -5.2, "upper_mark_eV": -0.5}, "Rh 4d": {"electrons_per_atom": 8.3, "centre_eV": -2.9, "lower_mark_eV": -4.0, "upper_mark_eV": -1.5}, "Ir 5d": {"electrons_per_atom": 7.9, "centre_eV": -3.25, "lower_mark_eV": -4.5, "upper_mark_eV": -1.6}, "In 5s": {"electrons_per_atom": 1.1, "centre_eV": -6.14, "lower_mark_eV": -8.5, "upper_mark_eV": -2.2}, "In 5p": {"electrons_per_atom": 2.3, "centre_eV": -2.94, "lower_mark_eV": -6.6, "upper_mark_eV": -0.6}}, "states_at_the_fermi_level_per_eV_per_atom": 0.34, "mean_states_per_eV_per_atom_in_ranges_from_the_fermi_level": {"−1.5 to 0 eV": 0.6, "−0.3 to 0 eV": 0.41, "0 to 0.3 eV": 0.33, "0 to 1.5 eV": 0.54}, "shares_at_the_fermi_level_percent": {"Zr 4d": 46, "In 5p": 20, "Ir 5d": 13, "Rh 4d": 10, "In 5s": 2, "the rest": 9}, "states_at_the_fermi_level_per_eV_per_atom_of_its_element": {"Zr 4d": 0.42, "Rh 4d": 0.27, "Ir 5d": 0.37, "In 5s": 0.019, "In 5p": 0.18}}, "ground_state": {"method": "r²SCAN", "program": "our DFT code", "energy_above_hull_meV_per_atom": 0, "magnetic_order": "none"}, "notes_on_the_results": {"notes": ["Within 1.5 eV of the Fermi level the density of states, per eV and atom and averaged over about 0.1 eV, is highest (0.99) at the upper end of that range. Within 1.5 eV of the Fermi level it is lowest (0.33) at +0.20 eV."]}, "run_times": {"this_property": ["Our DFT code, r²SCAN single point with density of states (8 atoms, 396 k-points, 2,000-point k-mesh for the density of states): 25 s on 16 vCPUs (AMD EPYC)."]}}